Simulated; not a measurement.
{"formula": "Ca4N2S", "space_group": "Cmcm", "property": "elastic stiffness", "method": {"name": "r²SCAN, from the stresses under strains of about 1% with the atoms relaxed, at 0 K", "program": "dft", "known_error": "In our tests of r²SCAN on semiconductors and insulators without moments, the bulk modulus was typically 6% from the measured one (167 crystals), and the shear modulus 4%, mostly too high (57)."}, "notes": ["The constants are the independent ones, in Voigt's notation, with x along a and y in the plane of a and b.", "The first three moduli are a polycrystal's, as Hill's means of Reuss's and Voigt's bounds, and they give the sound speeds and the Debye temperature. The hydrostatic bulk modulus is a single crystal's, in the limit of zero pressure. The minimum conductivity is Cahill's estimate of what vibrations alone would carry in the same solid fully disordered, at high temperature, and isn't the crystal's.", "An elastically stable crystal can still have unstable vibrations.", "The remaining notes are on the crystal's structure and ground state.", "The gap in r²SCAN is typically 20 to 30% too narrow, by our tests."], "values": {"bulk_modulus_GPa": 71.5, "shear_modulus_GPa": 41.3, "young_modulus_GPa": 104, "poisson_ratio": 0.26, "elastically_stable": true, "elastic_constants_GPa": {"C11": 154, "C12": 31.1, "C13": 33.8, "C22": 133, "C23": 53.5, "C33": 120, "C44": 43.5, "C55": 30.5, "C66": 41.7}, "density_g_per_cm3": 2.76, "hydrostatic_bulk_modulus_GPa": 71.5, "bulk_modulus_bounds_GPa": [71.5, 71.5], "shear_modulus_bounds_GPa": [40.3, 42.4], "universal_anisotropy_index": 0.26, "bulk_over_shear_modulus": 1.73, "young_moduli_along_x_y_z_GPa": [142, 107, 95.8], "linear_compressibilities_along_x_y_z_per_TPa": [4.5, 4.42, 5.08], "longitudinal_sound_speed_km_per_s": 6.77, "transverse_sound_speed_km_per_s": 3.87, "mean_sound_speed_km_per_s": 4.3, "debye_temperature_K": 480, "minimum_lattice_thermal_conductivity_W_per_m_K": 1.1}, "structure": {"cell": {"a": 3.667, "b": 12.106, "c": 11.931}, "sites": [["Ca", "4a", 0, 0, 0], ["Ca", "4c", 0, 0.4439, 0.25], ["Ca", "8f", 0, 0.2642, 0.604], ["N", "8f", 0, 0.3639, 0.069], ["S", "4c", 0, 0.1111, 0.25]], "relaxed_in": "r²SCAN", "starting_structure": "a calculated one from the Alexandria database"}, "ground_state": {"method": "r²SCAN", "program": "dft", "energy_above_hull_meV_per_atom": 17, "magnetic_order": "none"}, "run_times": {"this_property": ["r²SCAN relaxation in a fixed cell for the elastic constants, 7 runs (14 atoms, 80 k-points): from 6 s (1 step) to 18 s (3 steps) on 16 vCPUs (AMD EPYC), summing to 89 s."]}}